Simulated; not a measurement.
{"formula": "Zn3TeS2", "space_group": "Cc", "property": "point defect", "of": {"defect": "F on S's site", "site": ["S", "4a", 0.4005, 0.2568, 0.6369]}, "method": {"name": "HSE06 supercell at one k-point, with the atoms held where r²SCAN left them after a search in PBEsol, and corrected for its size", "program": "VASP 6.6.1, with our DFT code for the band gap and the permittivities, and pydefect 0.10.1 for the correction"}, "notes": ["Only the nearest neighbours are listed, so longer bonds may be left out.", "The remaining notes are on the crystal's structure and ground state.", "The gap in r²SCAN is typically 20 to 30% too narrow, by our tests."], "caution": "Some of these results are doubtful; see the notes after them.", "values": {"host_band_gap_eV": 2.58, "stable_charges": null, "transition_levels": [{"charges": "+1/-1", "above_valence_band_eV": null, "below_conduction_band_eV": null}]}, "structure": {"cell": {"a": 6.892, "b": 11.947, "c": 6.883, "beta": 109.35}, "sites": [["Zn", "4a", 0, 0.0813, 0], ["Zn", "4a", 0.0364, 0.2355, 0.5024], ["Zn", "4a", 0.0448, 0.3992, 0.0326], ["Te", "4a", 0.4021, 0.0859, 0.1348], ["S", "4a", 0.4005, 0.2568, 0.6369], ["S", "4a", 0.4021, 0.4171, 0.1359]], "relaxed_in": "r²SCAN", "starting_structure": "a calculated one from the Alexandria database"}, "ground_state": {"method": "r²SCAN", "program": "our DFT code", "energy_above_hull_meV_per_atom": 42, "magnetic_order": "none"}, "notes_on_the_results": {"notes": ["Charges from +1 to −1 were calculated, in a supercell of 48 atoms whose images lie 10.5 Å apart. There, at one mean-value k-point, away from Γ, VASP relaxed 13 defect structures with PBEsol, and then, with r²SCAN, the best at each charge that the defect held. A relaxation stops, often at its first step in the second functional, once it is predicted to gain under 4 meV more in the first or 8 meV in the second, and that gain is counted. One that runs out of steps may have up to 50 meV left. The size correction (after Kumagai and Oba) uses a static permittivity of 9.6 to 9.7 by axis. Of two sites it is on the one that is lowest at a charge of +1, by 0.08 eV in PBEsol. Its other charges were started only there, and on another site its levels may differ.", "VASP then ran HSE06 on two of the defect's structures and on the perfect cell, with the atoms held. Those are the states that were stable in r²SCAN or might become so, and the hybrid hasn't tested any other charge. The valence-band top is the perfect cell's highest level, moved by r²SCAN's step from its k-point to the true top, and the gap of 2.6 eV is HSE06's by our DFT code. These values leave out spin–orbit coupling, which narrows the ground state's gap by 0.10 eV.", "As the Fermi level rises through the gap, the defect's charge seems to go from +1 to −1. (+1/−1) isn't settled: at a charge of 0, the search for a trapped electron found only one that has at most a quarter of its orbital on any one atom, and whose depth this method can't give. Such a carrier can still be a small polaron that one atom shares with its neighbours. By r²SCAN or r²SCAN+rVV10, with the self-interaction taken out, most that we examined had over two thirds of their orbital on seven atoms. Whatever that state's energy, the charges +1 and −1 cross 1.87 eV above the valence-band top and 0.70 eV below the conduction-band bottom, so the donor level is at least that deep. The charge of −1 may not be stable at all, since the state at a charge of 0 may lie lower.", "Counting from the valence-band top, the study from r²SCAN's energies, in the same gap, has (+1/−1) unsettled at 1.76 eV.", "At a charge of +1, it has 2 Zn at 2.01 to 2.05 Å, where S had 4 Zn at 2.34 to 2.38 Å (of which 2 Zn are now 3.14 to 3.43 Å away), and lies 0.5 Å off the site. At a charge of −1, it has 2 Zn at 1.99 Å, where S had 4 Zn at 2.34 to 2.38 Å (of which 2 Zn are now 2.85 to 3.09 Å away), and lies 1.0 Å off the site, and one Zn atom has moved 1.2 Å off its site.", "HSE06 often makes so wide a gap too narrow, by a few tenths of an eV or, in the widest, by over 2 eV, so levels may lie further from one edge or both than is given, and one just inside the true gap may be missed."], "on_the_method": {"known_error": "Twenty donors' levels were 0.13 eV from measured ones on average, but the eight deeper than 0.1 eV were 0.3 off and the worst 1.2."}}, "run_times": {"this_property": ["Our DFT code, r²SCAN single point (12 atoms, 36 k-points): 11 s on 4 vCPUs (Intel Xeon 6975P-C).", "Our DFT code, HSE06 single point (12 atoms, 36 k-points): 83 s on 16 vCPUs (Intel Xeon).", "Our DFT code, r²SCAN single point with band energies (12 atoms, 80 k-points, bands at 4 k-points): 13 s on 4 vCPUs (Intel Xeon 6975P-C).", "Our DFT code, r²SCAN DFPT Γ-point phonons, permittivity and Born charges with their ground state (12 atoms, 4×4×4 k-mesh, further k-points of its own for the field's response): 1.8 min on 16 vCPUs (AMD EPYC).", "pydefect, finite-size charge corrections, 18 runs: 1 to 2 s each on 4 vCPUs, summing to 34 s.", "Its runs, timed or not, include those on the perfect crystal, and the semilocal search for the defect's structures."]}}